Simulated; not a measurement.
{"formula": "In3AsSe2S", "space_group": "Pmn2_1", "property": "Bader charges", "method": {"name": "r²SCAN+rVV10, with Bader's analysis of the density", "program": "our DFT code", "known_error": "In our tests on over 100 crystals, our DFT code's and VASP's mean charges of an element differed by 0.01 e in the median, and by about 0.3 e at most, in perchlorates, where our DFT code's match a calculation with all the electrons."}, "notes": ["Sites are numbered by element in the order of the structure's list, and are given only where an element's atoms differ by 0.05 e or more.", "A Bader charge is not an oxidation state: in a salt it's usually smaller, and in an alloy it also counts how the atoms share the space.", "Our own script averages the atoms' charges, and gives any maximum of the density on a bond between two like atoms of a non-metal or metalloid to those atoms."], "caution": "The crystal's structure or ground state is in some doubt; see the notes after the results.", "values": {"mean_charges_e": {"In": 1.07, "As": -0.85, "Se": -0.73, "S": -0.91}, "charges_of_unlike_sites_e": {"In1": 0.96, "In2": 1.11, "In3": 1.15}, "mean_basin_volumes_Å3": {"In": 21.3, "As": 31.7, "Se": 35.9, "S": 31.5}}, "structure": {"cell": {"a": 4.116, "b": 16.499, "c": 5.856}, "sites": [["In", "2a", 0, 0.0679, 0], ["In", "2a", 0, 0.5658, 0.0231], ["In", "2a", 0, 0.8007, 0.0222], ["As", "2a", 0, 0.9323, 0.7688], ["Se", "2a", 0, 0.4264, 0.8072], ["Se", "2a", 0, 0.6832, 0.7476], ["S", "2a", 0, 0.1975, 0.7792]], "relaxed_in": "r²SCAN+rVV10", "starting_structure": "a calculated one, made by putting other elements into a structure from the Materials Project or the Crystallography Open Database and relaxing it with the learned potential PET-OMat"}, "ground_state": {"method": "r²SCAN+rVV10", "program": "our DFT code", "energy_above_hull_meV_per_atom": 36, "magnetic_order": "none"}, "notes_on_the_results": {"notes": ["The remaining notes are on the crystal's structure and ground state.", "In r²SCAN+rVV10, a gap as narrow as this crystal's is often half the real one, or less."]}, "run_times": {"this_property": ["Our DFT code, r²SCAN+rVV10 single point with Bader charges (14 atoms, 112 k-points): 57 s on 4 vCPUs (AMD EPYC)."]}}